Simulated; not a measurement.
{"formula": "Ba2Cu2AmNbO8", "space_group": "P4/mmm", "property": "magnetic ordering temperature, exchange couplings and magnons", "method": {"name": "r²SCAN linear response, with a classical Monte Carlo", "program": "The DFT code and UppASD 6.0.2", "known_error": "On insulators it came within a fifth of the measured ordering temperature for 10 of 16 in our first test, but within a quarter for only 3 of 11 in a second, where it gave 0.5 to 5 times the measured one."}, "notes": ["These values belong to the calculated collinear order, which may well not be the real one, and another order would have others.", "The spins are turned slightly, with all the electrons free to relax, and the energy is mapped on E = −Σ J e·e over pairs of unit vectors, so a positive J favours parallel spins.", "The response is on a k-mesh of 128 points, with 292 empty bands and a smearing of 0.1 eV.", "The response leaves out the U with which the crystal was relaxed.", "The Curie–Weiss temperature is much rougher than an ordering temperature, and can have the wrong sign where couplings compete.", "The remaining notes are on the crystal's structure and ground state.", "Nearly all the compounds of Am from which the hull is built are copies of like elements' compounds, so a missing competing phase is likelier than usual.", "A partly filled 5f shell has several states in r²SCAN, and a calculation can end in one that is up to 0.1 eV per atom above the lowest, with another gap and another ranking of the magnetic orders. In our tests against measurement, r²SCAN bound trivalent americium too weakly, by about 0.8 eV for each Am atom, and tetravalent by 0.4. So it can make americium divalent where it really isn't.", "The ground state's moments on americium are the spins alone, without the orbital moments that spin–orbit coupling brings. In trivalent americium, the usual kind, the orbital moment cancels the spin, so americium may really have no moment.", "r²SCAN puts the filled 5f levels of americium too high and the empty ones too low, so the real gap may be much wider than r²SCAN's, as it was by 1.5 to 2 eV in our tests of three dioxides.", "With spin–orbit coupling a gap in r²SCAN+U is usually too narrow, so it needn't be nearer the real one than the gap without.", "r²SCAN+U can choose the wrong magnetic order, or give one to a crystal that really has none."], "caution": "Some of these results are doubtful; see the notes after them.", "values": {"neel_temperature_K": null}, "structure": {"cell": {"a": 3.963, "c": 11.927}, "sites": [["Ba", "2g", 0, 0, 0.3037], ["Cu", "2h", 0.5, 0.5, 0.1381], ["Am", "1a", 0, 0, 0], ["Nb", "1d", 0.5, 0.5, 0.5], ["O", "2e", 0, 0.5, 0.5], ["O", "2h", 0.5, 0.5, 0.3356], ["O", "4i", 0, 0.5, 0.1233]], "relaxed_in": "r²SCAN+U (U = 3 eV on Cu)", "starting_structure": "a guess, made by putting other elements into another crystal's structure, with its cell estimated from like compounds, by learned potentials and a fit to DFT's volumes"}, "ground_state": {"method": "r²SCAN+U", "program": "dft", "energy_above_hull_meV_per_atom": 23, "magnetic_order": "antiferromagnetic"}, "notes_on_the_results": {"notes": ["Because of the f moments of Am, none of the figures below is given as a value.", "In this calculation it is a metal, although the ground state has a gap, so what follows are a metal's couplings and may be far from the insulator's. Its spins are Cu 0.55 and Am 5.75 μB, with what they induce around them. Its k-mesh is coarser than usual, since the response on the usual one is too large for what a run is given here, so the couplings are less well converged. Spin–orbit coupling is left out, and the functional describes the f moments of Am badly, so what follows may be far from the truth.", "The chief couplings in meV, each with the first atom's number of such neighbours and how their spins lie: Cu–Am −5.4 (4 at 3.25 Å, half opposed), +1.1 (4 at 6.48 Å, opposed), +0.5 (4 at 6.48 Å, parallel); Cu–Cu −0.45 (1 at 3.29 Å, parallel), −16.2 (4 at 3.96 Å, opposed), +3.5 (2 at 5.60 Å, parallel), +0.4 (2 at 5.60 Å, parallel), +0.02 (4 at 9.50 Å, opposed); Am–Am +1.4 (4 at 3.96 Å, opposed), +1.9 (2 at 5.60 Å, parallel), +0.2 (2 at 5.60 Å, parallel). They are chosen by strength, number and nearness, and the strongest left out is Cu–Cu −1.0 (4 at 8.86 Å, opposed), −0.4 (4 at 8.86 Å, opposed).", "All of one atom's couplings add up to: Cu +80.8, Am −0.38 meV. In such a sum each counts as positive where it favours this order. The model fades them out between 7 and 14 Å, and each sum is of the faded ones, though the chief couplings are given whole. In the model, parallel spins lie 55 meV per spin above this order, with the structure held.", "Cooled in UppASD, the model ends in a spiral or canted state, 2.7 meV per spin below this order. That gain is 9.2% of the cooled state's energy. In that state the Cu–Am pairs at 3.25 Å that are parallel in this order have a mean cosine of −0.12, and the Cu–Am pairs at 3.25 Å that are opposed in this order have a mean cosine of −0.12.", "In a classical Monte Carlo (UppASD) the cooled state orders at 31 K, against 312 K in mean field. That state isn't the collinear order that was calculated. Couplings from small turns may not hold so far from the calculated order, so they suggest only that turning some spins would lower it. In one direction its order has next to no stiffness, since its layers or chains are hardly coupled or since couplings cancel, and a lone layer or chain of such spins never quite orders. So the Monte Carlo's figure is only an estimate: the temperature at which the order spreads across the finite sample that was simulated, or across one of its layers. Whether and where the real crystal orders would depend on its anisotropy and on quantum fluctuations, which are left out. The Curie–Weiss temperature is +16 K."]}, "run_times": {"this_property": ["r²SCAN single point (28 atoms, 48 k-points, spin-polarised, light settings): 63 s on 16 vCPUs (Intel Xeon).", "r²SCAN single point with exchange couplings, out of memory (28 atoms, 324 k-points, spin-polarised): 11 s on 16 vCPUs (Intel Xeon).", "r²SCAN single point with exchange couplings (28 atoms, 128 k-points, spin-polarised): 66 min on 32 vCPUs (Intel Xeon).", "UppASD, classical Heisenberg Monte Carlo temperature scan with the model's ground state (6 spins and 486 couplings per cell, supercells of some thousands of spins): 2.6 min on 16 vCPUs (AMD EPYC).", "Together these used 36 vCPU-hours."]}}